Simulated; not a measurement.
{"formula": "Cd2As2PI", "space_group": "C2/c", "property": "relaxed structure and formation energy", "method": {"name": "r²SCAN+rVV10", "program": "dft"}, "notes": ["A learned potential took the relaxation's first steps, and DFT finished it. No distortion of lower symmetry was looked for, except any that an order of spins or orbitals brings, so the crystal may be unstable against one.", "The values with spin–orbit coupling rest on a further run, with no atom moved. All the others leave it out.", "The hull is built from a list of measured and predicted phases of these elements, in the same method. Most of those were relaxed by a learned potential and then loosely by DFT, which in a few left the potential's cell as it was.", "Our list of phases has no other structure of this formula, so none was compared.", "The gap in r²SCAN+rVV10 is typically 20 to 30% too narrow, by our tests."], "structure": {"cell": {"a": 8.329, "b": 9.515, "c": 7.878, "beta": 100.84}, "sites": [["Cd", "8f", 0.2438, 0.1467, 0.2091], ["As", "8f", 0.1248, 0.4514, 0.466], ["P", "4e", 0, 0.2995, 0.25], ["I", "4e", 0, 0.8748, 0.25]], "relaxed_in": "r²SCAN+rVV10", "before_relaxation": {"source": "a calculated one, made by putting other elements into a structure from the Materials Project or the Crystallography Open Database and relaxing it with the learned potential PET-OMat", "space_group": "C2/c", "cell": {"a": 8.433, "b": 9.639, "c": 8.07, "beta": 100.54}, "sites": [["Cd", "8f", 0.2433, 0.1456, 0.2089], ["As", "8f", 0.1243, 0.4498, 0.465], ["P", "4e", 0, 0.2991, 0.25], ["I", "4e", 0, 0.875, 0.25]]}}, "values": {"formation_energy_eV_per_atom": -0.294, "energy_above_hull_meV_per_atom": 10, "cohesive_energy_eV_per_atom": 2.59, "band_gap_eV": 1.19, "gap_is_direct": false, "least_direct_gap_eV": 1.63, "density_g_per_cm3": 5.77, "volume_Å3_per_atom": 25.55, "magnetic_order": "none", "formation_energy_with_spin_orbit_eV_per_atom": -0.289, "band_gap_with_spin_orbit_eV": 1.19, "least_direct_gap_with_spin_orbit_eV": 1.61, "dimensions_of_bonding": 3, "is_polar": false, "nearest_neighbours_Å": {"As–P": 2.32, "Cd–P": 2.57, "Cd–I": 3.02}, "neighbours": {"Cd": "1 P at 2.57 Å, 2 As at 2.67 and 2.75 Å and 2 I at 3.02 and 3.34 Å [1 more I at 3.81 Å]", "As": "1 P at 2.32 Å, 1 As at 2.42 Å and 2 Cd at 2.67 and 2.75 Å", "P": "2 As at 2.32 Å (103° apart) and 2 Cd at 2.57 Å", "I": "4 Cd (2 at 3.02 and 2 at 3.34 Å)"}, "shortest_distances_of_other_pairs_Å": {"Cd–Cd": 3.85}, "lowest_mixture_of_other_formulas": [{"formula": "Cd2As3I", "space_group": "C2/c", "share_of_atoms": 0.667, "formation_energy_eV_per_atom": -0.294, "structure_is_from": "the Materials Project"}, {"formula": "Cd2P3I", "space_group": "C2/c", "share_of_atoms": 0.333, "formation_energy_eV_per_atom": -0.325, "structure_is_from": "the Materials Project"}], "energy_above_that_mixture_meV_per_atom": 10}, "notes_on_the_results": {"notes": ["Through its 1 P and 2 I, Cd shares an edge with 1 Cd, and corners with 5 Cd (Cd–I–Cd 88 to 168°). That count leaves out As.", "The formation energy is relative to hcp Cd, grey As, black P (measured enthalpies usually start from red P or else from white P, which lies higher) and solid I₂.", "No moments survive from a start with parallel spins.", "The band gap is indirect, from a point near k = (0.78, 0, −0.22) to a point near k = (0, 0.55, 0). The least direct gap lies at a point near k = (0, 0.46, 0). Here k is in the reciprocal axes of the conventional cell."], "on_the_method": {"known_error": "On compounds with a large volume per atom in our tests, it missed measured formation enthalpies by 0.06 eV per atom and volumes by 1.7% on average. Its competing phases and elements may have used any of our builds. Put on one zero, their energies agreed within 0.13 meV per atom in nine of ten, but about one magnetic run in fifty ended in another state."}}, "run_times": {"relaxation_and_ground_state": ["The learned potential PET-MAD, first guess at the structure, which DFT may not use (12 atoms): 11 s on 4 vCPUs (AMD EPYC).", "r²SCAN+rVV10 single point, 3 runs (12 atoms): from 6 s (24 k-points) to 22 s (147 k-points) on 4 vCPUs, summing to 41 s.", "r²SCAN+rVV10 relaxation (12 atoms, 32 k-points, 7 steps): 16 s on 4 vCPUs (Intel Xeon 6975P-C).", "r²SCAN+rVV10 single point with band energies, 3 runs (12 atoms, 32 k-points): from 19 s (bands at 52 k-points) to 29 s (bands at 55 k-points) on 4 vCPUs, summing to 68 s.", "r²SCAN+rVV10+SOC single point with band energies (12 atoms, 24 k-points, bands at 12 k-points): 25 s on 4 vCPUs (Intel Xeon 6975P-C).", "Together these used 11 vCPU-minutes."]}}